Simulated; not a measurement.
{"formula": "Dy3BeCrS7", "space_group": "P6_3", "property": "Bader charges", "method": {"name": "r²SCAN, with Bader's analysis of the density", "program": "our DFT code", "known_error": "In our tests on ten compounds of lanthanides with 4f in the core, our DFT code's charge on the lanthanide was 0.03 to 0.08 e higher than VASP's, and no other element's differed by more."}, "notes": ["Sites are numbered by element in the order of the structure's list, and are given only where an element's atoms differ by 0.05 e or more.", "A Bader charge is not an oxidation state: in a salt it's usually smaller, and in an alloy it also counts how the atoms share the space.", "Our own script averages the atoms' charges, and gives any maximum of the density on a bond between two like atoms of a non-metal or metalloid to those atoms.", "The remaining notes are on the crystal's structure and ground state.", "Dy is calculated as trivalent, with its 4f electrons held in the core, so their moment and levels are left out. Its PAW file is pslibrary's, regenerated with an added f projector that was set by agreement with VASP.", "r²SCAN can choose the wrong magnetic order, or give one to a crystal that really has none."], "caution": "The crystal's structure or ground state is in some doubt; see the notes after the results.", "structure": {"cell": {"a": 9.552, "c": 6.016}, "sites": [["Dy", "6c", 0.1552, 0.3949, 0], ["Be", "2b", "1/3", "2/3", 0.4127], ["Cr", "2a", 0, 0, 0.3301], ["S", "2b", "1/3", "2/3", 0.7629], ["S", "6c", 0.096, 0.2275, 0.5863], ["S", "6c", 0.1005, 0.5785, 0.2788]], "relaxed_in": "r²SCAN", "starting_structure": "a calculated one from the Materials Project"}, "values": {"mean_charges_e": {"Dy": 1.97, "Be": 1.68, "Cr": 1.35, "S": -1.28}, "charges_of_unlike_sites_e": {"S1": -1.36, "S2": -1.17, "S3": -1.37}, "mean_basin_volumes_Å3": {"Dy": 15.6, "Be": 2.0, "Cr": 9.4, "S": 25.6}}, "ground_state": {"method": "r²SCAN", "program": "our DFT code", "energy_above_hull_meV_per_atom": 43, "magnetic_order_without_4f_moments": "antiferromagnetic"}, "notes_on_the_results": {"notes": ["The remaining notes are on the crystal's structure and ground state.", "Without a U, the gap in r²SCAN of a compound with moments on an open d shell can be several times too narrow."]}, "run_times": {"this_property": ["Our DFT code, r²SCAN single point with Bader charges (24 atoms, 96 k-points, spin-polarised): 32 s on 16 vCPUs (AMD EPYC)."]}}